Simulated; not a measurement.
{"formula": "NiRhO2", "space_group": "R-3m", "property": "magnetocrystalline anisotropy and orbital moments", "method": {"name": "r²SCAN with spin–orbit coupling, by second variation with a local stand-in for r²SCAN's exchange–correlation kernel in the spins' response", "program": "dft", "known_error": "On 20 ferromagnetic metals in our tests, given their measured structures and orders, it had the measured easy direction for 15 and the anisotropy constant within a factor of two for 10, but another order can reverse its sign."}, "notes": ["The finest k-mesh has 10,584 points, with 37 empty bands and a smearing of 0.1 eV.", "The remaining notes are on the crystal's structure and ground state.", "r²SCAN+U can choose the wrong magnetic order, or give one to a crystal that really has none."], "caution": "The crystal's structure or ground state is in some doubt; see the notes after the results.", "values": {"anisotropy_constant_MJ_per_m3": null}, "structure": {"cell": {"a": 2.883, "c": 17.864}, "sites": [["Ni", "3a", 0, 0, 0], ["Rh", "3b", 0, 0, 0.5], ["O", "6c", 0, 0, 0.3935]], "relaxed_in": "r²SCAN+U (U = 2.4 eV on Ni)", "starting_structure": "a calculated one from the Alexandria database"}, "ground_state": {"method": "r²SCAN+U", "program": "dft", "energy_above_hull_meV_per_atom": 135, "magnetic_order": "ferrimagnetic"}, "notes_on_the_results": {"notes": ["None of the figures below is given as a value, since it is an oxide or a halide that comes out as a metal, which is often false and then spoils the anisotropy.", "Spin–orbit coupling is added to the collinear state by second variation. In r²SCAN the spin moments within atomic spheres are Ni 1.21, Rh −0.71, O −0.05 μB. This calculation leaves out the U, so its moments and gap differ from the ground state's. The net spin moment gives μ₀M = 0.06 T. The magnetic atoms are taken to be those of Ni and Rh.", "The spins come out lying in the plane at right angles to c. Along c they cost 0.0316 meV per magnetic atom more, so K = −0.236 MJ/m³, to within about 0.297 from the k-points and their smearing.", "Orbital moments within atomic spheres, in second variation, with the spins along c and then along a, and positive where parallel to the atom's spin: Ni 0.050 and 0.055; Rh 0.086 and 0.084; O 0.003 and 0.004 μB.", "In the calculated order, spins are parallel out to 2.88 Å, and opposed in all of the Ni–Rh pairs at 3.41 Å and in all at 4.47 Å. The real crystal's pattern can be another.", "The remaining notes are on the crystal's structure and ground state.", "The crystal comes out as a metal with its U, which suits insulators: a U favours moments, and an order of charges or orbitals that would open a gap can be missed.", "The ground state leaves out spin–orbit coupling, which is strong on Rh, and can change or remove the moments, and with them the order and any gap."]}, "run_times": {"this_property": ["r²SCAN single point with force-theorem magnetic anisotropy (4 atoms, 1,323 k-points, spin-polarised): 34 s on 4 vCPUs (AMD EPYC).", "r²SCAN single point with force-theorem magnetic anisotropy (4 atoms, 1,323 k-points, 10,584-point k-mesh for the non-self-consistent bands, spin-polarised): 41 s on 16 vCPUs (AMD EPYC).", "pymatgen, Ewald sums of magnetic dipoles: 1 s on 4 vCPUs (AMD EPYC).", "Together these used 13 vCPU-minutes."]}}